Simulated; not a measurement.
{"formula": "La2MgNi3P4", "space_group": "P-4m2", "property": "orbital make-up of the electronic states", "method": {"name": "r²SCAN, with Löwdin's projections of the states", "program": "our DFT code", "known_error": "In our tests on 61 crystals, our DFT code and VASP agreed within 0.05 eV on a centre and 1 point on a share nine times in ten, but another choice of orbitals often changes a share by 10 to 60% of itself, and typically moves a centre by 0.1 eV, or by 0.3 for an early metal's d and 0.7 for a metal's p."}, "notes": ["Our DFT code projects the states on free atoms' orbitals, made orthogonal by Löwdin's method, and our own script averages over energy, so counts and shares are approximate.", "A shell's centre is the mean energy of the middle 80% of its filled states, over all its element's atoms, and its marks are the means around their 10% and 90% points. Its count includes its share of the bonds, so a formally empty shell has one too.", "Energies are from the Fermi level, and states are counted down to −12 eV, or −17 for La 5d and P 3p. A shell may have gaps between its marks, so its centre is a mean and needn't be a level. Weight in a distant band can pull a mark far out, and the centre too.", "Densities of states are of both spins, and are converged to about 5%, except beside narrow peaks and in dips. Those at the Fermi level are averaged over about 0.1 eV, so beside a steep edge they take in its tail.", "The rest of the states lies in shells that aren't named, such as most elements' outer s, or in no orbital, as between the atoms. Most metals' empty p shells aren't projected on, so their neighbours' counts and shares take in part of that weight.", "The d shell of La is wide enough to take in part of the neighbours' states, so its weight in the filled states and at the Fermi level can be too high.", "The f shell of La is empty in the free atom, so its count is mixed in from other states, and its weight in the filled states and at the Fermi level depends much on the projection."], "structure": {"cell": {"a": 4.145, "c": 9.619}, "sites": [["La", "2g", 0, 0.5, 0.266], ["Mg", "1a", 0, 0, 0], ["Ni", "1b", 0.5, 0.5, 0], ["Ni", "2g", 0, 0.5, 0.6009], ["P", "1c", 0.5, 0.5, 0.5], ["P", "1d", 0, 0, 0.5], ["P", "2g", 0, 0.5, 0.853]], "relaxed_in": "r²SCAN", "starting_structure": "a calculated one from the Alexandria database"}, "values": {"filled_shells": {"La 5d": {"electrons_per_atom": 2.3, "centre_eV": null, "lower_mark_eV": null, "upper_mark_eV": -0.9}, "La 4f": {"electrons_per_atom": 0.3, "centre_eV": -2.19, "lower_mark_eV": -6.0, "upper_mark_eV": -0.4}, "Ni 3d": {"electrons_per_atom": 8.9, "centre_eV": -2.31, "lower_mark_eV": -4.3, "upper_mark_eV": -1.0}, "P 3p": {"electrons_per_atom": 3.8, "centre_eV": -4.12, "lower_mark_eV": -6.3, "upper_mark_eV": -1.5}}, "states_at_the_fermi_level_per_eV_per_atom": 0.3, "mean_states_per_eV_per_atom_in_ranges_from_the_fermi_level": {"−1.5 to 0 eV": 0.63, "−0.3 to 0 eV": 0.29, "0 to 0.3 eV": 0.29, "0 to 1.5 eV": 0.37}, "shares_at_the_fermi_level_percent": {"Ni 3d": 45, "P 3p": 28, "La 5d": 12, "La 4f": 5, "the rest": 10}, "states_at_the_fermi_level_per_eV_per_atom_of_its_element": {"La 5d": 0.18, "La 4f": 0.07, "Ni 3d": 0.45, "P 3p": 0.21}}, "ground_state": {"method": "r²SCAN", "program": "our DFT code", "energy_above_hull_meV_per_atom": 83, "magnetic_order": "none"}, "notes_on_the_results": {"notes": ["Part of La 5d lies far down, among the s bands, which pull its lower mark down to −10.2 eV, and can pull its centre too, which comes out at −3.76 eV, so neither is given as a value.", "Within 1.5 eV of the Fermi level the density of states, per eV and atom and averaged over about 0.1 eV, is highest (1.29) at the lower end of that range. Within 1.5 eV of the Fermi level it is lowest (0.24) at +0.50 eV."]}, "run_times": {"this_property": ["Our DFT code, r²SCAN single point with density of states (10 atoms, 324 k-points, 1,792-point k-mesh for the density of states): 22 s on 16 vCPUs (Intel Xeon)."]}}